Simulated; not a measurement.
{"formula": "Sr2RhPt3Ge4", "space_group": "P-4m2", "property": "electric field gradients and quadrupole couplings", "method": {"name": "r²SCAN", "program": "dft", "known_error": "These runs use the DFT code's usual PAW data, as the ground state did."}, "notes": ["The gradients are for atoms at rest. Vzz is the tensor's principal value of largest size. A coupling is the size of eQVzz/h, for the isotope's tabulated quadrupole moment Q (Stone, IAEA, INDC(NDS)-0833, 2021). A site's number counts its element's sites in the structure's order.", "Spin–orbit coupling is left out, which can move the gradients at and beside Pt. In our tests it moved some heavy elements' by next to nothing, and Bi's in Bi₂Se₃ by over half.", "The gradients are those of the magnetic state, whose order, uneven filling of the orbitals or slight distortion can give a site a gradient or an asymmetry that the structure's symmetry forbids. Where it makes a site's atoms differ, the largest is given. An NQR line leaves out the hyperfine field of that order, which would split it."], "caution": "Some of these results are doubtful; see the notes after them.", "values": {"sites": {"Sr": {"Vzz_1e21_V_per_m2": 1.64, "asymmetry": 0.11, "isotope": "87Sr", "quadrupole_coupling_size_MHz": 12.1, "highest_NQR_line_MHz": 2.02}, "Rh": {"Vzz_1e21_V_per_m2": null}, "Pt1": {"Vzz_1e21_V_per_m2": 5.61, "asymmetry": 0.0, "Vzz_axis": "along c"}, "Pt2": {"Vzz_1e21_V_per_m2": -4.81, "asymmetry": 0.22, "Vzz_axis": "along c (towards a neighbouring Ge)"}, "Ge1": {"Vzz_1e21_V_per_m2": -8.58, "asymmetry": 0.0, "isotope": "73Ge", "quadrupole_coupling_size_MHz": 40.7, "highest_NQR_line_MHz": 6.78}, "Ge2": {"Vzz_1e21_V_per_m2": -8.85, "asymmetry": 0.0, "isotope": "73Ge", "quadrupole_coupling_size_MHz": 41.9, "highest_NQR_line_MHz": 6.99}, "Ge3": {"Vzz_1e21_V_per_m2": -2.58, "asymmetry": 0.54, "isotope": "73Ge", "quadrupole_coupling_size_MHz": 12.2, "highest_NQR_line_MHz": 1.99}}}, "structure": {"cell": {"a": 4.328, "c": 10.331}, "sites": [["Sr", "2g", 0, 0.5, 0.2534], ["Rh", "1a", 0, 0, 0], ["Pt", "1b", 0.5, 0.5, 0], ["Pt", "2g", 0, 0.5, 0.6263], ["Ge", "1c", 0.5, 0.5, 0.5], ["Ge", "1d", 0, 0, 0.5], ["Ge", "2g", 0, 0.5, 0.8735]], "relaxed_in": "r²SCAN", "starting_structure": "a calculated one from the Alexandria database"}, "ground_state": {"method": "r²SCAN", "program": "dft", "energy_above_hull_meV_per_atom": 13, "magnetic_order": "ferromagnetic", "kind_of_order_is_decided_in_this_method": false}, "notes_on_the_results": {"notes": ["In 10²¹ V/m², Vzz comes out as −0.16 (asymmetry 0.00) at Rh. That isn't given as a value, since it changes much with the k-points.", "By Löwdin's projections in the DFT code, Pt1's d orbitals hold 8.96 electrons, and dxy + dx²−y² − (dxz + dyz)/2 − dz² is −0.13, with z along the axis of Vzz; Pt2's d orbitals hold 8.97 electrons, and dxy + dx²−y² − (dxz + dyz)/2 − dz² is −0.08, with z along the axis of Vzz. These counts move charge from anions to cations, so they compare only between sites with like neighbours, and to about 0.03 electron. A positive imbalance makes Vzz more positive, but uneven p orbitals, which aren't counted, often outweigh it.", "The gradient at Pt1 and Pt2 is what is left of large parts that cancel.", "At Sr, Ge1, Ge2 and Ge3, a coarser mesh of k-points may change the gradient by up to a quarter, or by 0.04 × 10²¹ V/m² where it is small.", "We haven't compared a gradient at Pt1 and Pt2 with measurement, so the known error doesn't cover it.", "The remaining notes are on the crystal's structure and ground state.", "The magnetic order is undecided, since the lowest states are too close to rank with confidence. DFT often gives a metal weak moments that the real one lacks, so this one's may not be real."]}, "run_times": {"this_property": ["r²SCAN single point with electric field gradients (10 atoms, 2,000 k-points, spin-polarised): 72 s on 16 vCPUs (Intel Xeon).", "r²SCAN single point with electric field gradients on a coarser k-mesh as a check (10 atoms, 968 k-points, spin-polarised): 5.6 min on 4 vCPUs (Intel Xeon).", "r²SCAN single point (10 atoms, 512 k-points, spin-polarised): 37 s on 16 vCPUs (AMD EPYC).", "Together these used 51 vCPU-minutes."]}}